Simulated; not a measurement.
{"formula": "C4H9N", "space_group": "P2_1/c", "property": "relaxed structure and formation energy", "method": {"name": "r²SCAN+rVV10", "program": "dft", "known_error": "On molecular and organic crystals with hydrogen in our tests, none with a Hubbard U, it put 14 formation energies 0.1 eV per atom below their measured enthalpies, and made volumes 5% too small, on average. Its competing phases and elements may have used any of our builds. Put on one zero, their energies agreed within 0.13 meV per atom in nine of ten, but about one magnetic run in fifty ended in another state."}, "notes": ["The hull is built from a list of measured and predicted phases of these elements, in the same method. Most of those were relaxed by a learned potential and then loosely by DFT, which in a few left the potential's cell as it was.", "The formation energy leaves out zero-point energy, which matters with so much hydrogen, and in our tests those of compounds rich in N–H bonds lay 0.06 to 0.19 eV per atom below their measured enthalpies.", "The cohesive energy is relative to free atoms, and not to free molecules.", "An organic compound can lie far above the hull and still keep, since its bonds change only over high barriers.", "The groups are judged by their atoms' distances, and leave out bonds to metals.", "A label such as C1 counts that element's sites, in the structure's order.", "The formation energy is relative to graphite, H₂ molecules and N₂ molecules.", "Another structure of this formula may hold other molecules, as an isomer does, and then isn't a form of the same compound.", "In a crystal of molecules, the gap in r²SCAN+rVV10 was typically 35 to 45% narrower than by G₀W₀ in our tests."], "structure": {"cell": {"a": 8.429, "b": 5.148, "c": 10.277, "beta": 111.3}, "sites": [["C", "4e", 0.1484, 0.1973, 0.1984], ["C", "4e", 0.1731, 0.2383, 0.5601], ["C", "4e", 0.2693, 0.5336, 0.759], ["C", "4e", 0.3068, 0.0627, 0.0532], ["H", "4e", 0.0165, 0.1502, 0.1832], ["H", "4e", 0.0547, 0.251, 0.4694], ["H", "4e", 0.1857, 0.1379, 0.7698], ["H", "4e", 0.2001, 0.7175, 0.7285], ["H", "4e", 0.2217, 0.0407, 0.563], ["H", "4e", 0.2434, 0.6065, 0.4914], ["H", "4e", 0.3276, 0.5309, 0.8729], ["H", "4e", 0.3944, 0.1407, 0.0066], ["H", "4e", 0.4803, 0.13, 0.2454], ["N", "4e", 0.4009, 0.5214, 0.6971]], "relaxed_in": "r²SCAN+rVV10", "before_relaxation": {"source": "a measured one from the Crystallography Open Database", "space_group": "P2_1/c", "cell": {"a": 8.675, "b": 5.208, "c": 10.711, "beta": 110.45}, "sites": [["C", "4e", 0.1532, 0.2107, 0.1922], ["C", "4e", 0.1874, 0.2278, 0.5654], ["C", "4e", 0.2618, 0.5199, 0.7517], ["C", "4e", 0.3122, 0.0692, 0.0602], ["H", "4e", 0.0357, 0.1682, 0.1716], ["H", "4e", 0.0855, 0.24, 0.4862], ["H", "4e", 0.1823, 0.1419, 0.7545], ["H", "4e", 0.1968, 0.6804, 0.7287], ["H", "4e", 0.2337, 0.0529, 0.5695], ["H", "4e", 0.2559, 0.5741, 0.5011], ["H", "4e", 0.3086, 0.5048, 0.85], ["H", "4e", 0.3939, 0.1449, 0.0255], ["H", "4e", 0.462, 0.089, 0.2374], ["N", "4e", 0.3932, 0.5232, 0.6959]]}}, "values": {"formation_energy_eV_per_atom": -0.14, "energy_above_hull_meV_per_atom": 102, "cohesive_energy_eV_per_atom": 4.19, "band_gap_eV": 4.49, "gap_is_direct": true, "least_direct_gap_eV": 4.49, "density_g_per_cm3": 1.14, "volume_Å3_per_atom": 7.42, "magnetic_order": "none", "covalent_groups_of_non_metals_per_formula_unit": {"C4H9N": 1}, "dimensions_of_bonding": 0, "is_polar": false, "nearest_neighbours_Å": {"H–N": 1.03, "C–H": 1.09}, "neighbours": {"C1 and C2": "2 H at 1.09 Å (107° apart) and 2 C at 1.54 to 1.55 Å (C–C–C 104°)", "C3 and C4": "2 H at 1.09 to 1.10 Å (108° apart), 1 N at 1.47 Å and 1 C at 1.54 Å (N–C–C 107°)", "H1, H2, H3, H4, H5, H6, H7 and H8": "1 C at 1.09 to 1.10 Å", "H9": "1 N at 1.03 Å, facing 1 N at 2.04 Å (N–H···N 166°)", "N": "1 H at 1.03 Å and 2 C at 1.47 Å (C–N–C 103°)"}, "lowest_mixture_of_other_formulas": [{"formula": "CH4", "space_group": "I-43m", "share_of_atoms": 0.536, "formation_energy_eV_per_atom": -0.258, "structure_is_from": "the Materials Project"}, {"formula": "NH3", "space_group": "P2_13", "share_of_atoms": 0.286, "formation_energy_eV_per_atom": -0.365, "structure_is_from": "the Materials Project"}, {"formula": "C", "share_of_atoms": 0.179}], "energy_above_that_mixture_meV_per_atom": 102}, "measured": ["Measured at 170 K: a = 8.675 Å, b = 5.208 Å, c = 10.711 Å and β = 110.45° (Bond et al., Acta Crystallographica C, 2008; COD 2016797). The relaxed volume is 8.4% smaller. In the measured cell, the relaxed fractional coordinates put every atom but H within 0.13 Å of its measured place, and every H within 0.28 Å. A measured place of H is often rough, above all where it was found with X-rays, which hardly see H and put it too near the atom that it is bonded to.", "Measured: volume 8.26 Å³/atom (205 K, diffraction).", "Measured: volume 8.05 Å³/atom (135 K, diffraction)."], "notes_on_the_results": {"notes": ["DFT reaches this structure both by itself and after a learned potential has taken the relaxation's first steps. No distortion of lower symmetry was looked for, except any that an order of spins or orbitals brings, so the crystal may be unstable against one.", "Its volume ends 8% smaller than in the measured structure from which it began. The calculation leaves out thermal and zero-point expansion.", "The strongest bonds, judged by their lengths, form separate C₄H₉N groups, and the shortest contact between those is H–N at 2.04 Å. Between atoms other than H it is N–N at 3.05 Å.", "Another structure of this formula, in space group Pbca, is level with the crystal, and has nearly the same volume.", "The relaxed crystal is itself among the listed phases, and the Materials Project or the COD lists a sample in its space group.", "No moments survive from a start with parallel spins.", "The band gap is direct, at Γ."]}, "run_times": {"relaxation_and_ground_state": ["The learned potential PET-MAD, first guess at the structure, which DFT may not use (56 atoms): 25 s on 4 vCPUs (AMD EPYC).", "r²SCAN+rVV10 single point, 2 runs (56 atoms, 24 k-points, spin-polarised): 8 s each on 16 vCPUs (AMD EPYC).", "r²SCAN+rVV10 relaxation, 5 runs (56 atoms): from 9 s (32 k-points, 2 steps) to 19 s (24 k-points, 13 steps) on 16 vCPUs (AMD EPYC), summing to 63 s.", "r²SCAN+rVV10 single point with band energies, 3 runs (56 atoms, 32 k-points): from 8 s (bands at 15 k-points) to 13 s (bands at 64 k-points) on 16 vCPUs (AMD EPYC), summing to 29 s.", "Together these used 30 vCPU-minutes."]}}